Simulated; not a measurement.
{"formula": "MnHfTaO6", "space_group": "P4_2nm", "property": "effective masses", "method": {"name": "r²SCAN+U without spin–orbit coupling or phonons, as the bare bands' conductivity masses, averaged over each edge's carriers at 300 K", "program": "The DFT code and BoltzTraP2 26.3.1"}, "notes": ["A carrier's mass is the harmonic mean over directions.", "The distance to the next band is the least at one k-point, among the states within 0.1 eV of the edge.", "The masses are averaged over magnetic domains.", "Spin–orbit coupling on its heavy atoms can change the masses markedly.", "The moments are held in their order, which a real crystal may have lost at 300 K. Another order, even of nearly the same energy, can halve or double a heavy mass.", "These masses can depend strongly on the U, and with the same U two codes differed by a quarter in one of our tests. Real carriers in such a crystal may hop as small polarons, which are left out.", "The remaining notes are on the crystal's structure and ground state.", "In our tests on oxides, the gap in r²SCAN with a U missed measured ones by 0.5 eV on average, and was about as often too wide as too narrow.", "r²SCAN+U can choose the wrong magnetic order, or give one to a crystal that really has none."], "caution": "Some of these results are doubtful; see the notes after them.", "values": {"electron_mass_mₑ": 32, "electron_masses_by_direction_mₑ": {"in the ab plane": 29, "along c": 43}, "electron_density_of_states_mass_mₑ": 14, "effective_density_of_conduction_states_at_300_K_per_cm3": 1.4e+21, "distance_to_the_next_conduction_band_of_its_spin_eV": 0.0, "hole_mass_mₑ": 4.7, "hole_masses_by_direction_mₑ": {"in the ab plane": 3.7, "along c": 9.7}, "hole_density_of_states_mass_mₑ": 9.6, "effective_density_of_valence_states_at_300_K_per_cm3": 7.5e+20, "distance_to_the_next_valence_band_of_its_spin_eV": 0.0}, "structure": {"cell": {"a": 4.782, "c": 9.186}, "sites": [["Mn", "2a", 0, 0, 0], ["Hf", "2a", 0, 0, 0.3327], ["Ta", "2a", 0, 0, 0.6655], ["O", "4c", 0.1899, 0.1899, 0.5096], ["O", "4c", 0.1883, 0.1883, 0.8368], ["O", "4c", 0.1994, 0.1994, 0.1625]], "relaxed_in": "r²SCAN+U (U = 1.7 eV on Mn)", "starting_structure": "a calculated one from the Alexandria database"}, "ground_state": {"method": "r²SCAN+U", "program": "dft", "energy_above_hull_meV_per_atom": 39, "magnetic_order": "antiferromagnetic"}, "notes_on_the_results": {"notes": ["The gap of these bands, 1.26 eV, is well under HSE06's, 2.77, but HSE06 can overstate the gaps of such compounds, so either may be the nearer.", "The magnetic cell is twice as large as the crystal's primitive cell. That folds the bands, so the next band can be the same one, brought from another wavevector."], "on_the_method": {"known_error": "We have no test on magnets or on bands as narrow as its electrons' and holes', whose masses depend strongly on the functional and the U, and whose real carriers often hop as small polarons."}}, "run_times": {"this_property": ["r²SCAN+U single point with band energies, 6 runs (36 atoms, 96 k-points, spin-polarised): from 60 s (bands at 5 k-points) to 7.2 min (bands at 266 k-points) on 16 vCPUs (AMD EPYC), summing to 29 min.", "BoltzTraP2, band interpolation and Boltzmann transport (36 atoms, 8 bands, 574 irreducible k-points): 23 s on 4 vCPUs (AMD EPYC).", "Together these used 7.9 vCPU-hours."]}}